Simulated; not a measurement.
{"material": "Pd(001) on Hf-ended SrHfO₃(010) (orthorhombic perovskite structure)", "family": "metal films on oxides and halides", "design": {"metal": "Pd(001)", "substrate": "SrHfO3(010):Hf"}, "interface": "Pd(001) on Hf-ended SrHfO₃(010) (orthorhombic perovskite structure)", "metal_structure": "fcc", "model": "A clean film on a clean face, at 0 K. It is strained to a common cell with at least six of its atoms to a layer, and never to a smaller one or a multiple of that, even where the two lattices match, so it usually meets the face at many different sites. The work of adhesion is the work to part them, or twice the metal's surface energy if that is less. The contact angle follows from it by the Young–Dupré equation.", "method": "r²SCAN+rVV10 with PAW at 450 eV, in the DFT code. The learned potential PET-MAD searched for the face's reconstruction and the film's placing, and DFT relaxed the lowest that it found, with the ceramic's lower half held and the film's outer layers rigid. There is no dipole correction. Each material's crystal and surface energy, and an insulator's band edges, were calculated once beforehand, and aren't among this design's timed runs.", "check_against_measurements": {"summary": "The work of adhesion was compared with published wetting, mostly read at second hand (Harding 1970, Ogino 1973, Li 1992, Gladkikh 2015, and others). Nearly all is of liquid drops, whose works were divided by 0.78, the median ratio of the liquids' measured tensions to the calculated surface energies. On 46 pairs, changes were 0.73 J/m² off, against 0.84 for predicting none, but changes of substrate alone were no better than predicting none, and Fe, Co and Ni on silica came out about 1 J/m² too low. So the least change is supported only for a change of metal. A single contact angle, fitted to all pairs, does better, at 0.60. Pairs that reacted in the laboratory were left out, though some are allowed here, such as Ti on MgO. The angle was not scored, and the height and the barrier are unchecked. Three pairs that were found later, on Y₂O₃ and BaTiO₃, were missed by 0.4 to 0.6 J/m², and leave those figures nearly as they are. Only 16 of the listed crystals were compared, so the rest are unchecked, as are films of Sb, Bi and compounds.", "properties": {"work of adhesion": {"bar": "missed, with an error in a change of 0.73 J/m² where at most 0.45 was allowed, and 73% of signs right where 80% were needed", "least_change_taken_as_resolved": "0.8 J/m²"}}, "failed": {"a work of adhesion's change between two substrates": "an error in a change of 0.68 J/m², against a bar of 0.45 and 0.60 for predicting no change"}}, "warnings": ["This face's ending names its highest atoms, or an ionic crystal's highest cation, which needn't make up its whole outer plane."], "work_of_adhesion_J_per_m2": 1.5, "work_to_part_J_per_m2": 1.5, "work_to_part_before_sides_relax_J_per_m2": 1.82, "work_to_part_by_PET_MAD_J_per_m2": 0.95, "given_back_as_sides_relax_J_per_m2": {"film": 0.1, "ceramic": 0.23}, "contact_angle_degrees": 107, "metal_surface_energy_J_per_m2": 2.1, "ceramic_surface_energy_mean_of_both_faces_J_per_m2": 1.52, "first_layer_above_highest_ceramic_atom_angstrom": 2.12, "first_layer_to_nearest_ceramic_atom": {"Pd–Sr": {"least_angstrom": 4.3, "mean_angstrom": 4.69, "film_atoms": 9, "film_atoms_near_the_least": 4, "near_means_within_angstrom": 0.35}, "Pd–O": {"least_angstrom": 2.16, "mean_angstrom": 2.65, "film_atoms": 9, "film_atoms_near_the_least": 4, "near_means_within_angstrom": 0.35}, "Pd–Hf": {"least_angstrom": 2.68, "mean_angstrom": 2.9, "film_atoms": 9, "film_atoms_near_the_least": 7, "near_means_within_angstrom": 0.35}}, "in_the_top_angstrom_of_a_cell_of_the_bare_face": "4 O and 2 Hf", "area_angstrom2": 66.5, "film_principal_strains": [-0.0097, -0.0143], "angle_as_laid_between_film_shortest_in_plane_bond_and_face_shortest_repeat_degrees": 44.9, "k_mesh": [3, 3, 1], "electron_barrier_with_HSE06_edges_eV": 3.13, "ceramic_HSE06_gap_on_its_mesh_eV": 5.88, "barrier_range_over_the_middle_atoms_eV": 0.45, "barrier_definition": "The bulk's HSE06 conduction edge, lined up on the electrostatic potential at the slab's middle atoms, less the slab's r²SCAN+rVV10 Fermi level. The range is the span of those atoms' line-ups. That span is between single sites of a thin, relaxed slab, and isn't the mean's error. In 173 test designs the innermost atoms alone moved the mean by at most about 0.25 eV.", "bulk_HSE06_and_r2SCAN_edges_seconds_on_16_CPUs": 79, "crystals": ["SrHfO₃ is indexed in Pnma, with a = 5.781 Å, b = 8.139 Å, c = 5.754 Å, as DFT relaxed it. It started from the Materials Project's entry mp-3378, which PET-MAD relaxed first."], "structure_relaxed_by_PET_MAD": {"cell_angstrom": [[5.754, 5.781, 0.0], [-5.754, 5.781, 0.0], [0.0, 0.0, 25.535]], "elements": ["Sr", "Sr", "Sr", "Sr", "O", "O", "O", "O", "O", "O", "O", "O", "Hf", "Hf", "Hf", "Hf", "O", "O", "O", "O", "Sr", "Sr", "Sr", "Sr", "O", "O", "O", "O", "O", "O", "O", "O", "Hf", "Hf", "Hf", "Hf", "O", "O", "O", "O", "Pd", "Pd", "Pd", "Pd", "Pd", "Pd", "Pd", "Pd", "Pd", "Pd", "Pd", "Pd", "Pd", "Pd", "Pd", "Pd", "Pd", "Pd", "Pd", "Pd", "Pd", "Pd", "Pd", "Pd", "Pd", "Pd", "Pd", "Pd", "Pd", "Pd", "Pd", "Pd", "Pd", "Pd", "Pd", "Pd"], "positions_angstrom": [[-0.099, 5.559, 5.641], [-0.099, 11.34, 5.641], [-2.777, 8.449, 5.642], [2.976, 8.449, 5.642], [-0.382, 8.822, 5.5], [-0.382, 3.041, 5.5], [-2.494, 5.931, 5.5], [3.26, 5.931, 5.5], [1.665, 4.096, 7.228], [1.665, 9.878, 7.228], [-4.542, 6.987, 7.228], [1.212, 6.987, 7.228], [-2.884, 5.756, 7.483], [2.87, 5.756, 7.483], [0.007, 2.865, 7.483], [0.007, 8.646, 7.483], [-1.251, 10.305, 7.822], [-1.251, 4.524, 7.822], [-1.626, 7.414, 7.822], [4.128, 7.414, 7.822], [2.914, 3.026, 9.616], [-2.855, 3.034, 9.629], [-0.039, 5.922, 9.623], [-0.024, 0.128, 9.638], [2.46, 5.682, 9.583], [-3.26, 5.733, 9.585], [0.419, 2.784, 9.582], [0.382, 8.625, 9.575], [-1.565, 7.346, 11.214], [-1.574, 1.542, 11.186], [4.422, 4.447, 11.245], [-1.305, 4.44, 11.169], [-0.035, 2.898, 11.552], [-0.02, 8.693, 11.558], [-2.852, 5.794, 11.574], [2.881, 5.8, 11.562], [1.194, 1.161, 11.836], [1.231, 7.036, 11.793], [1.592, 4.133, 11.835], [-4.042, 4.078, 11.749], [-1.131, 13.964, 14.088], [0.779, 12.104, 13.878], [-3.476, 15.519, 13.835], [-2.658, 11.719, 14.257], [-0.742, 9.779, 14.094], [-4.906, 13.16, 13.903], [1.165, 15.631, 13.951], [3.07, 13.639, 14.068], [-1.16, 17.145, 14.0], [-0.975, 15.589, 16.132], [1.022, 13.769, 16.035], [2.828, 11.715, 16.019], [-2.937, 13.684, 16.074], [-0.807, 11.815, 16.092], [0.962, 9.797, 16.125], [-4.741, 11.61, 16.098], [-2.721, 9.765, 16.104], [-0.85, 7.763, 16.028], [-0.913, 13.651, 18.089], [1.004, 11.724, 18.089], [-2.831, 15.578, 18.089], [-2.831, 11.724, 18.089], [-0.913, 9.797, 18.089], [-4.749, 13.651, 18.089], [1.004, 15.578, 18.089], [2.922, 13.651, 18.089], [-0.913, 17.505, 18.089], [-0.913, 15.578, 20.035], [1.004, 13.651, 20.035], [2.922, 11.724, 20.035], [-2.831, 13.651, 20.035], [-0.913, 11.724, 20.035], [1.004, 9.797, 20.035], [-4.749, 11.724, 20.035], [-2.831, 9.797, 20.035], [-0.913, 7.87, 20.035]]}, "structure_relaxed_by_DFT": {"cell_angstrom": [[5.754, 5.781, 0.0], [-5.754, 5.781, 0.0], [0.0, 0.0, 25.535]], "elements": ["Sr", "Sr", "Sr", "Sr", "O", "O", "O", "O", "O", "O", "O", "O", "Hf", "Hf", "Hf", "Hf", "O", "O", "O", "O", "Sr", "Sr", "Sr", "Sr", "O", "O", "O", "O", "O", "O", "O", "O", "Hf", "Hf", "Hf", "Hf", "O", "O", "O", "O", "Pd", "Pd", "Pd", "Pd", "Pd", "Pd", "Pd", "Pd", "Pd", "Pd", "Pd", "Pd", "Pd", "Pd", "Pd", "Pd", "Pd", "Pd", "Pd", "Pd", "Pd", "Pd", "Pd", "Pd", "Pd", "Pd", "Pd", "Pd", "Pd", "Pd", "Pd", "Pd", "Pd", "Pd", "Pd", "Pd"], "positions_angstrom": [[-0.099, 5.559, 5.641], [-0.099, 11.34, 5.641], [-2.777, 8.449, 5.642], [2.976, 8.449, 5.642], [-0.382, 8.822, 5.5], [-0.382, 3.041, 5.5], [-2.494, 5.931, 5.5], [3.26, 5.931, 5.5], [1.665, 4.096, 7.228], [1.665, 9.878, 7.228], [-4.542, 6.987, 7.228], [1.212, 6.987, 7.228], [-2.884, 5.756, 7.483], [2.87, 5.756, 7.483], [0.007, 2.865, 7.483], [0.007, 8.646, 7.483], [-1.251, 10.305, 7.822], [-1.251, 4.524, 7.822], [-1.626, 7.414, 7.822], [4.128, 7.414, 7.822], [2.924, 3.032, 9.61], [-2.845, 3.043, 9.61], [-0.034, 5.933, 9.61], [-0.023, 0.142, 9.605], [2.451, 5.695, 9.581], [-3.268, 5.742, 9.579], [0.444, 2.776, 9.573], [0.407, 8.642, 9.569], [-1.537, 7.354, 11.21], [-1.56, 1.547, 11.162], [4.438, 4.464, 11.239], [-1.296, 4.442, 11.145], [-0.03, 2.898, 11.528], [0.01, 8.722, 11.537], [-2.835, 5.804, 11.55], [2.882, 5.816, 11.548], [1.219, 1.172, 11.841], [1.263, 7.07, 11.813], [1.595, 4.146, 11.809], [-4.019, 4.092, 11.786], [-0.986, 13.719, 14.04], [0.869, 11.854, 13.834], [-3.031, 15.503, 13.81], [-2.769, 11.698, 14.226], [-0.902, 9.775, 13.996], [-4.806, 13.441, 13.92], [1.074, 15.617, 13.902], [2.957, 13.642, 13.962], [-1.014, 17.397, 13.956], [-0.97, 15.575, 15.933], [0.995, 13.678, 15.944], [2.847, 11.68, 15.932], [-2.893, 13.693, 16.002], [-0.858, 11.732, 16.014], [0.955, 9.771, 15.92], [-4.796, 11.665, 16.011], [-2.825, 9.742, 16.02], [-0.925, 7.809, 15.946], [-0.931, 13.635, 17.95], [0.987, 11.708, 17.95], [-2.849, 15.562, 17.95], [-2.849, 11.708, 17.95], [-0.931, 9.781, 17.95], [-4.767, 13.635, 17.95], [0.987, 15.562, 17.95], [2.905, 13.635, 17.95], [-0.931, 17.489, 17.95], [-0.931, 15.562, 19.896], [0.987, 13.635, 19.896], [2.905, 11.708, 19.896], [-2.849, 13.635, 19.896], [-0.931, 11.708, 19.896], [0.987, 9.781, 19.896], [-4.767, 11.708, 19.896], [-2.849, 9.781, 19.896], [-0.931, 7.854, 19.896]]}, "run_times": ["search of a film's placings with PET-MAD (76 atoms): 60 s on 16 vCPUs (AMD EPYC).", "r²SCAN+rVV10 relaxation of a slab, 5 runs (36 to 76 atoms): 33 to 258 s each on 16 vCPUs (AMD EPYC, Intel Xeon).", "r²SCAN+rVV10 levels of a slab (76 atoms): 53 s on 16 vCPUs (Intel Xeon)."]}